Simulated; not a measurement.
{"formula": "C12H10Li2N4O10", "space_group": "P2_1/m", "property": "spin–orbit splittings at the band edges", "method": {"name": "r²SCAN with spin–orbit coupling", "program": "dft", "known_error": "In our tests on 11 semiconductors with no atom heavier than tellurium, r²SCAN's split-off energies were typically 5% under the measured ones (in Carrier and Wei, arXiv:cond-mat/0403409), while its gaps are usually too narrow, and its spin splittings have had only one test against measurement (Sakano et al., arXiv:1205.3005)."}, "notes": ["The bands, and so the gap, were made self-consistent with spin–orbit coupling, with no atom moved.", "The crystal has an inversion, which with time reversal keeps every level twofold, so no band's spins are split.", "Coordinates of k are in the reciprocal axes of the conventional cell.", "The remaining notes are on the crystal's structure and ground state.", "The gap in r²SCAN+rVV10 is typically 20 to 30% too narrow, by our tests."], "structure": {"cell": {"a": 3.428, "b": 12.061, "c": 8.392, "beta": 100.73}, "sites": [["Li", "2e", 0.1343, 0.25, -0.0014], ["C", "4f", 0.1984, 0.0529, 0.7869], ["C", "4f", 0.2587, 0.1552, 0.6918], ["C", "4f", 0.3526, 0.1554, 0.5372], ["O", "2e", 0.6948, 0.25, 0.1205], ["O", "4f", 0.0921, 0.0762, 0.9231], ["O", "4f", 0.2468, 0.5398, 0.7325], ["N", "2e", 0.2122, 0.25, 0.766], ["N", "2e", 0.3996, 0.25, 0.4606], ["H", "2a", 0, 0, 0], ["H", "4f", 0.2774, 0.6845, 0.8095], ["H", "4f", 0.3901, 0.0796, 0.4728]], "relaxed_in": "r²SCAN+rVV10", "starting_structure": "a measured one from the Crystallography Open Database"}, "values": {"r²SCAN_gap_without_the_coupling_eV": 2.75, "r²SCAN_gap_with_the_coupling_eV": 2.75, "valence_top_at": "near k = (0.06, 0, −0.49)", "conduction_bottom_at": "zone-boundary point k = (0.5, 0, 0)", "valence_spin_splitting_meV": 0, "valence_spin_splitting_coefficient_α_eV_Å": 0, "conduction_spin_splitting_meV": 0, "conduction_spin_splitting_coefficient_α_eV_Å": 0}, "ground_state": {"method": "r²SCAN+rVV10", "program": "dft", "energy_above_hull_meV_per_atom": 178, "magnetic_order": "none"}, "notes_on_the_results": {"notes": ["Without the coupling, neither edge is a threefold level that lies clear of the other bands, so no split-off energy is given.", "The remaining notes are on the crystal's structure and ground state.", "Its volume ends 7% smaller than in the measured structure from which it began. The calculation leaves out thermal and zero-point expansion."]}, "run_times": {"this_property": ["r²SCAN single point (38 atoms, 28 k-points): 15 s on 4 vCPUs (AMD EPYC).", "r²SCAN single point (38 atoms, 132 k-points): 10 s on 16 vCPUs (AMD EPYC).", "r²SCAN single point with band energies, 2 runs (38 atoms, 28 k-points): 8 s (bands at 30 k-points) and 14 s (bands at 99 k-points) on 16 vCPUs (AMD EPYC).", "r²SCAN+SOC single point with band energies (38 atoms, 28 k-points, with a search for the band edges over many further k-points): 20 s on 16 vCPUs (AMD EPYC).", "Together these used 15 vCPU-minutes."]}}